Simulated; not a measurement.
{"series": "added N, on bare Ni(100)", "what_changes": "the coverage", "about": "These values are gathered from the members' own records, and the series may have further members that aren't given here. A pair of members is compared in the methods that have both. The methods disagree on it if two put it in opposite orders, each by more than any stated margin, and it's otherwise too close to tell if one is within that margin. Signs are counted likewise. A percentage is null where the mean size is within the margin. Agreement between methods doesn't show that they're right.", "quantities": [{"quantity": "the mean energy of 1/2 N₂(g) → N(surface), in eV", "methods_and_checks": ["r²SCAN+rVV10, on the lowest structures that a search on learned potentials and DFT's relaxations found. A mean or a change counts from the starting surface. The cell keeps the untreated lattice, so a modified layer can be strained. Energies have no zero-point, thermal or spin–orbit terms, and none is a barrier. Against measurements, r²SCAN+rVV10 overbound atoms on metals by a mean 12% of their bonds (28% for halogens), where RPBE erred by 5%, and its shifts of levels were off by 38%. Both missed our marks."], "members": [{"member": "1.0 per nm², or 1/16 for each (1×1) cell of the unreconstructed face", "note": "The added atoms lie on the surface, and break none of its back bonds. Its own record lists a doubt.", "r²SCAN+rVV10": -1.19, "RPBE": -0.56, "rev-vdW-DF2": -1.09}, {"member": "4.2 per nm², or 1/4 for each (1×1) cell of the unreconstructed face", "note": "The added atoms lie on the surface, and break none of its back bonds. Its own record lists a doubt.", "r²SCAN+rVV10": -1.18, "RPBE": -0.57, "rev-vdW-DF2": -1.11}, {"member": "8.3 per nm², or 1/2 for each (1×1) cell of the unreconstructed face", "note": "The added atoms lie on the surface, and break none of its back bonds. Its own record lists a doubt.", "r²SCAN+rVV10": -1.03, "RPBE": -0.35, "rev-vdW-DF2": -0.9}, {"member": "12.5 per nm², or 3/4 for each (1×1) cell of the unreconstructed face", "note": "Back bonds broken in the cell: 8. Added atoms that lie beneath a neighbour: 4. New bonds among the surface's own atoms: 8 Ni–Ni. Its own record lists a doubt.", "r²SCAN+rVV10": -0.52, "RPBE": 0.12, "rev-vdW-DF2": -0.52}, {"member": "16.7 per nm², or 1 for each (1×1) cell of the unreconstructed face", "note": "Back bonds broken in the cell: 48. Added atoms that lie beneath a neighbour: 0. Atoms other than H, N, O, S and halogens that lie over 1.2 Å from the starting places that they best match: 16 Ni (up to 2.1 Å). With so many moved, another matching of the atoms could give far fewer broken and new bonds. New bonds among the surface's own atoms: 24 Ni–Ni. Its own record lists a doubt.", "r²SCAN+rVV10": -0.33, "RPBE": 0.16, "rev-vdW-DF2": -0.36}], "agreement": {"margin": 0.03, "RPBE against r²SCAN+rVV10": {"on_each_member's_sign": {"agree": 3, "disagree": 2}, "on_each_pair's_order": {"agree": 9, "disagree": 0, "too_close_to_tell": 1}, "mean_difference": 0.61, "mean_absolute_difference_as_percent_of_the_mean_size": 71.8, "mean_absolute_difference_in_changes_between_members_as_percent_of_their_mean_size": 17.2}, "rev-vdW-DF2 against r²SCAN+rVV10": {"on_each_member's_sign": {"agree": 5, "disagree": 0}, "on_each_pair's_order": {"agree": 9, "disagree": 0, "too_close_to_tell": 1}, "mean_difference": 0.054, "mean_absolute_difference_as_percent_of_the_mean_size": 7.8, "mean_absolute_difference_in_changes_between_members_as_percent_of_their_mean_size": 17.6}}}, {"quantity": "the change of the work function, in eV", "methods_and_checks": [{"for": ["1.0 per nm², or 1/16 for each (1×1) cell of the unreconstructed face", "4.2 per nm², or 1/4 for each (1×1) cell of the unreconstructed face", "8.3 per nm², or 1/2 for each (1×1) cell of the unreconstructed face"], "about": "r²SCAN+rVV10, on the lowest structures that a search on learned potentials and DFT's relaxations found. A mean or a change counts from the starting surface. The cell keeps the untreated lattice, so a modified layer can be strained. Energies have no zero-point, thermal or spin–orbit terms, and none is a barrier. Against measurements, r²SCAN+rVV10 overbound atoms on metals by a mean 12% of their bonds (28% for halogens), where RPBE erred by 5%, and its shifts of levels were off by 38%. Both missed our marks."}, {"for": ["12.5 per nm², or 3/4 for each (1×1) cell of the unreconstructed face", "16.7 per nm², or 1 for each (1×1) cell of the unreconstructed face"], "about": "r²SCAN+rVV10, on the lowest structures that a search on learned potentials and DFT's relaxations found. A mean or a change counts from the starting surface. The cell keeps the untreated lattice, so a modified layer can be strained. Energies have no zero-point, thermal or spin–orbit terms, and none is a barrier. Against measurements, r²SCAN+rVV10 overbound atoms on metals by a mean 12% of their bonds (28% for halogens), where RPBE erred by 5%, and its shifts of levels were off by 38%. Both missed our marks. A rebuilt layer's shift of levels depends on the structure that its search ended in, which all the methods share. In 76 such layers a second search moved it by a mean 22% (0.24 eV) in r²SCAN+rVV10, and by up to 2 eV, with a change of sign. It moved 78 plain overlayers' shifts by a mean 4%, and seven of those by 0.05 to 0.5 eV."}], "members": [{"member": "1.0 per nm², or 1/16 for each (1×1) cell of the unreconstructed face", "note": "Its own record lists a doubt.", "r²SCAN+rVV10": 0.05, "RPBE": 0.05, "rev-vdW-DF2": 0.06}, {"member": "4.2 per nm², or 1/4 for each (1×1) cell of the unreconstructed face", "note": "Its own record lists a doubt.", "r²SCAN+rVV10": 0.22, "RPBE": 0.22, "rev-vdW-DF2": 0.25}, {"member": "8.3 per nm², or 1/2 for each (1×1) cell of the unreconstructed face", "note": "Its own record lists a doubt.", "r²SCAN+rVV10": 0.27, "RPBE": 0.24, "rev-vdW-DF2": 0.27}, {"member": "12.5 per nm², or 3/4 for each (1×1) cell of the unreconstructed face", "note": "Its own record lists a doubt.", "r²SCAN+rVV10": -0.17, "RPBE": -0.2, "rev-vdW-DF2": -0.14}, {"member": "16.7 per nm², or 1 for each (1×1) cell of the unreconstructed face", "note": "Its own record lists a doubt.", "r²SCAN+rVV10": 0.12, "RPBE": 0.08, "rev-vdW-DF2": 0.11}], "agreement": {"margin": 0.03, "RPBE against r²SCAN+rVV10": {"on_each_member's_sign": {"agree": 5, "disagree": 0}, "on_each_pair's_order": {"agree": 8, "disagree": 0, "too_close_to_tell": 2}, "mean_difference": -0.02, "mean_absolute_difference_as_percent_of_the_mean_size": 12.0, "mean_absolute_difference_in_changes_between_members_as_percent_of_their_mean_size": 10.5}, "rev-vdW-DF2 against r²SCAN+rVV10": {"on_each_member's_sign": {"agree": 5, "disagree": 0}, "on_each_pair's_order": {"agree": 9, "disagree": 0, "too_close_to_tell": 1}, "mean_difference": 0.012, "mean_absolute_difference_as_percent_of_the_mean_size": 9.6, "mean_absolute_difference_in_changes_between_members_as_percent_of_their_mean_size": 10.5}}}, {"quantity": "the energy to take off Ni(g), in eV", "methods_and_checks": ["r²SCAN+rVV10. Each value is one local removal from the lowest structure that a search found, with ligands from within 5 Å. What stays behind was only relaxed, so a value is an upper bound, and can jump by several eV between members with the atom that was within reach and how well its hole heals. All the methods share those structures, so their agreement doesn't make such a jump a trend in etching. None has been checked against a measurement. The cell keeps the untreated lattice, so a modified layer can be strained. Energies have no zero-point, thermal or spin–orbit terms, and none is a barrier."], "members": [{"member": "1.0 per nm², or 1/16 for each (1×1) cell of the unreconstructed face", "note": "Bonds cut: 8 Ni–Ni and 1 Ni–N. Its own record lists a doubt.", "r²SCAN+rVV10": 5.7, "RPBE": 4.84, "rev-vdW-DF2": 5.68}, {"member": "4.2 per nm², or 1/4 for each (1×1) cell of the unreconstructed face", "note": "Bonds cut: 8 Ni–Ni and 1 Ni–N. Its own record lists a doubt.", "r²SCAN+rVV10": 5.94, "RPBE": 5.02, "rev-vdW-DF2": 5.83}, {"member": "8.3 per nm², or 1/2 for each (1×1) cell of the unreconstructed face", "note": "Bonds cut: 8 Ni–Ni and 2 Ni–N. Its own record lists a doubt.", "r²SCAN+rVV10": 5.76, "RPBE": 4.81, "rev-vdW-DF2": 5.67}, {"member": "12.5 per nm², or 3/4 for each (1×1) cell of the unreconstructed face", "note": "Bonds cut: 8 Ni–Ni and 2 Ni–N. Its own record lists a doubt.", "r²SCAN+rVV10": 5.82, "RPBE": 4.84, "rev-vdW-DF2": 5.81}, {"member": "16.7 per nm², or 1 for each (1×1) cell of the unreconstructed face", "note": "Bonds cut: 6 Ni–Ni and 2 Ni–N. Its own record lists a doubt.", "r²SCAN+rVV10": 6.24, "RPBE": 5.48, "rev-vdW-DF2": 6.3}], "agreement": {"margin": 0.03, "all methods": {"on_each_member's_sign": {"agree": 5, "disagree": 0}, "on_each_pair's_order": {"agree": 6, "disagree": 0, "too_close_to_tell": 4}}, "RPBE against r²SCAN+rVV10": {"on_each_member's_sign": {"agree": 5, "disagree": 0}, "on_each_pair's_order": {"agree": 7, "disagree": 0, "too_close_to_tell": 3}, "mean_difference": -0.894, "mean_absolute_difference_as_percent_of_the_mean_size": 15.2, "mean_absolute_difference_in_changes_between_members_as_percent_of_their_mean_size": 42.1}, "rev-vdW-DF2 against r²SCAN+rVV10": {"on_each_member's_sign": {"agree": 5, "disagree": 0}, "on_each_pair's_order": {"agree": 8, "disagree": 0, "too_close_to_tell": 2}, "mean_difference": -0.034, "mean_absolute_difference_as_percent_of_the_mean_size": 1.0, "mean_absolute_difference_in_changes_between_members_as_percent_of_their_mean_size": 33.3}}}]}